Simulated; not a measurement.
{"step": "Ni(CH2CHCH2)(Cp)* → Ni(cyclo[CCHCHCHCH])(CH2CHCH2)* + H*", "abbreviations": {"Cp": "cyclopentadienyl, C5H5"}, "face": "NiSi(010)", "about": "Part of a network of reactions for the thermal atomic layer deposition of NiSi on itself. The slab was cut from the crystal at rev-vdW-DF2's lattice (a = 5.156, b = 3.364, c = 5.600 Å), and is 6.7 Å thick, with its lowest 40% of atoms held and Ni and Si outermost. In rev-vdW-DF2 its surface energy is 16% above that of the lowest face that was tried, (111), at chemical potentials midway between those of the film's equilibria with its two neighbouring solids. In rev-vdW-DF2's tests of this slab with Cl, CO and an adatom, a finer k-mesh than the energies' moved an energy of adsorption by up to 0.01 eV (0.9%), a wider cell (where the site was the same) by 0.05 eV (3.9%), and more held layers by 0.03 eV (2.3%), where the percentages are of those energies' mean size. Large adsorbates in the wide cell also shift the top atoms sideways, by up to 0.5 Å, which those tests don't cover. ", "method": "Plane-wave PAW DFT in our DFT code. rev-vdW-DF2 made the structures and vibrations, from starts that learned potentials proposed, and r²SCAN+rVV10, optB88-vdW and RPBE are single points on those structures. optB88-vdW is close kin to rev-vdW-DF2, so their agreement shows little, and RPBE has no dispersion, so it binds large fragments too weakly. A star marks what is adsorbed. Each fragment is alone in its cell on a clean face, where a film that grows is crowded and rough. Energies are electronic, with no zero-point energy unless they say so. The slab is Ni40Si40, with its lowest 32 atoms held, in a cell of 1.16 nm² by 25 Å, with a dipole correction. Its k-mesh is 2×2 shifted for structures and 3×3 shifted for energies, which are extrapolated from a Gaussian smearing of 0.2 eV. Each energy had a search for lower electronic states. rev-vdW-DF2's also tested for a magnet, and the other methods have spin only where it found one. Wavenumbers are with the slab held still, so by the reduced mass the stretch of a bond to one of its atoms is too low, by up to about half where that atom is much the lighter. Reactants and products are each at their lowest found, and apart, from runs that aren't among those timed here. For a metal complex that any cycle doses, a whole silane, H2, O2, O3 and N2O, that is only among the forms in which it lands from the gas. Free molecules and solids were relaxed in rev-vdW-DF2 too, in cells and meshes of their own, and each method has one cutoff for them and the slab. Atoms count as bonded within 1.22 times the sum of their covalent radii plus 0.1 Å, and hollows of different stacking aren't told apart.", "search": "The learned potential PET-MAD began 18 scans and 40 guesses with the bonds half made, and refined the lowest, which it also tried at 24 other places. Another learned potential climbed from 32 copies of the lowest tops. A second search began from a low pose of Ni(CH2CHCH2)(Cp)* that DFT had relaxed, and DFT also tried pulling that apart. DFT tried 3 of the lowest paths, and a lower one may exist. Moves between sites and conformers are taken to be faster than the step. One calculator jumped between all these structures, which is the likely cause of any warning on its trajectory's energy.", "known_errors": ["Against 15 barriers of small molecules on Ru, Rh, Ir and NiAl, derived from measurements (three are those of functionals that match molecular beams, one of them RPBE), the mean absolute error was 0.41 eV (46% of the mean size) in rev-vdW-DF2, 0.50 (55%) in r²SCAN+rVV10, 0.35 (39%) in optB88-vdW and 0.16 (18%) in RPBE. On average rev-vdW-DF2 put the 7 from the gas 0.56 eV (77%) too low, the 5 splittings on the surface 0.29 eV (31%) too low and the 3 recombinations 0.28 eV (22%) too high. In rev-vdW-DF2, 29 differences between them of over 0.2 eV (0.87 on average) were 58% off, and 86% had the right sign. So rev-vdW-DF2 missed our pass mark (0.2 eV and 25%, with differences under 50% off and 85% right in sign). RPBE met it. Trends between faces are barely tested. No measured case had a halogen, a precursor or a large ligand, or was on Mo or a silicide.", "In all 26 whole reactions that were checked against tabulated enthalpies (of metal halides, carbonyls and RuO₄), all four methods put the way from the gaseous precursor to the film too far uphill, by a mean 1.6 to 1.9 eV a molecule (47% to 57% of the mean size). Their spread doesn't show this error, and how it's shared among the steps is unknown.", "A random 162 steps were searched again on PET-MAD alone, about three times as hard and from another seed. In rev-vdW-DF2 its top was over 0.1 eV lower (about 14% of a typical barrier) in 24, and that much higher in 11. Only 10 of the lower ones were converged saddles that lead to the products, and those were at most 0.5 eV lower.", "As a test of the program alone, VASP made r²SCAN+rVV10 single points on the same structures for 1099 steps of smaller fragments without spin. Its barriers differed from our DFT code's by a mean 0.004 eV (0.6% of their mean size), and by at most 0.03."], "outcome": "The top is a saddle that was converged on DFT's forces, with a negative curvature along its mode. DFT relaxations from its two sides gave the structures before and after it. Those could stop at 0.05 eV/Å, so either may be a shelf and no true minimum.", "top_above_the_reactants_eV": {"rev-vdW-DF2": 1.25, "r²SCAN+rVV10": 1.31, "optB88-vdW": 1.2, "RPBE": 0.88, "range": "0.43 eV, 37% of their mean size (0.11 eV without RPBE)"}, "top_above_the_free_molecule_eV": {"rev-vdW-DF2": -1.42, "r²SCAN+rVV10": -1.78, "optB88-vdW": -1.37, "RPBE": 0.27, "range": "2.05 eV, 169% of their mean size (0.41 eV without RPBE)", "signs": "differ, but only by RPBE's"}, "reaction_energy_eV": {"rev-vdW-DF2": -0.65, "r²SCAN+rVV10": -0.83, "optB88-vdW": -0.7, "RPBE": -0.71, "range": "0.18 eV, 25% of their mean size (0.18 eV without RPBE)", "signs": "agree"}, "rates": {"about": "By transition-state theory, at kT/h over the highest in free energy of the top and the two sides, with no tunnelling, diffusion or count of equivalent paths. Where two fragments meet, a constant is per site, and is to be multiplied by both coverages. The adsorbate's atoms vibrate harmonically on a rigid slab, with imaginary modes and those under 50 cm⁻¹ raised to that, which understates the entropy of what is loosely bound.", "°C": [200, 300, 400], "forward": {"rev-vdW-DF2_zero_point_change_to_the_top_eV": -0.13, "rev-vdW-DF2_prefactor_over_the_top_at_300_°C_per_s": "1.6e+13", "log10_rate_constant_per_s": {"rev-vdW-DF2": [1.2, 3.3, 4.8], "r²SCAN+rVV10": [0.5, 2.8, 4.4], "optB88-vdW": [1.8, 3.8, 5.3], "RPBE": [5.1, 6.6, 7.6], "range": [4.6, 3.8, 3.2], "range_without_RPBE": [1.3, 1.0, 0.9]}}, "backward": {"rev-vdW-DF2_zero_point_change_to_the_top_eV": -0.05, "rev-vdW-DF2_prefactor_over_the_top_at_300_°C_per_s": "2.8e+13", "log10_rate_constant_per_s": {"rev-vdW-DF2": [-6.4, -2.9, -0.4], "r²SCAN+rVV10": [-8.9, -5.0, -2.2], "optB88-vdW": [-6.3, -2.8, -0.3], "RPBE": [-3.0, -0.1, 2.0], "range": [5.9, 4.9, 4.2], "range_without_RPBE": [2.6, 2.2, 1.9]}}, "from_the_gas": {"about": "Of an ideal gas that is trapped at every collision, and then either leaves or takes this step, on 15 sites a nm².", "collisions_per_site_and_s_at_10_Pa": [6300.0, 5700.0, 5300.0], "log10_chance_per_collision": {"rev-vdW-DF2": [0.0, 0.0, 0.0], "r²SCAN+rVV10": [0.0, 0.0, 0.0], "optB88-vdW": [0.0, 0.0, 0.0], "RPBE": [-7.7, -7.3, -7.0], "range": [7.7, 7.3, 7.0], "range_without_RPBE": [0.0, 0.0, 0.0]}}}, "in_rev-vdW-DF2": {"apart": {"Ni(CH2CHCH2)(Cp)*": "Ni to 1 Ni and 2 Si; C to 1 Si (×2); C to 1 Ni (×3)", "Ni(cyclo[CCHCHCHCH])(CH2CHCH2)*": "Ni to 1 Ni and 2 Si; C to 1 Si (×3); C to 1 Ni (×2)", "H*": "H to 1 Si"}, "along_the_path": {"before": {"eV_against_the_top_on_the_structures_mesh": -0.74, "parting_C12–H13_Å": 1.09, "bonded": "Ni to 1 Si; C to 1 Si"}, "top": {"eV_against_the_top_on_the_structures_mesh": 0.0, "parting_C12–H13_Å": 1.55, "bonded": "Ni to 1 Si; C to 1 Si; C to 1 Ni; H to 1 Ni"}, "after": {"eV_against_the_top_on_the_structures_mesh": -0.29, "parting_C12–H13_Å": 2.27, "bonded": "Ni to 1 Si; C to 1 Si; C to 1 Ni and 1 Si; H to 2 Ni"}}, "at_the_top": {"bonds_to_the_slab_Å": {"Ni1–Si(s)": [2.27], "C2–Si(s)": [1.93], "C12–Ni(s)": [2.02], "H13–Ni(s)": [1.55]}, "own_bonds_Å": {"Ni1–C5": 2.03, "C2–C5": 1.51, "Ni1–C7": 1.98, "C5–C7": 1.41, "Ni1–C10": 2.12, "Ni1–C12": 2.05, "C10–C12": 1.46, "Ni1–C14": 2.12, "C12–C14": 1.45, "Ni1–C16": 2.2, "C14–C16": 1.42, "Ni1–C18": 2.22, "C10–C18": 1.41, "C16–C18": 1.43}, "bader_charge_e": -0.93, "bader_charges_e": {"Ni1": 0.31, "C2": -0.62, "C5": -0.08, "C7": -0.14, "C10": -0.1, "C12": -0.29, "C14": -0.12, "C16": -0.09, "C18": -0.09}, "work_function_eV": {"clean": 5.01, "with_it": 4.04}, "d_band_centre_of_the_bonded_atoms_when_clean_eV": -1.77, "largest_move_of_a_slab_atom_Å": 0.3, "wavenumbers_cm-1": "868i 44 91 95 135 162 182 187 217 249 273 306 352 399 414 478 551 569 600 612 635 702 769 771 814 821 836 842 855 874 898 993 999 1027 1040 1099 1107 1153 1157 1211 1265 1319 1340 1361 1385 1393 1455 1633 2819 2880 2919 2995 3064 3104 3119 3131 3140", "structure_Å": "Ni1 0.00 0.00 2.31; C2 -0.66 -2.96 1.87; H3 0.41 -3.18 1.79; H4 -1.11 -3.85 2.36; C5 -0.88 -1.77 2.78; H6 -0.55 -1.95 3.81; C7 -1.82 -0.74 2.59; H8 -2.43 -0.68 1.67; H9 -2.27 -0.22 3.44; C10 1.99 0.39 2.95; H11 2.81 -0.30 2.78; C12 1.49 1.36 1.99; H13 2.11 2.51 1.15; C14 0.40 2.05 2.65; H15 -0.13 2.92 2.25; C16 0.21 1.48 3.93; H17 -0.55 1.78 4.65; C18 1.20 0.47 4.12; H19 1.30 -0.17 5.01; Si(s) 0.64 -0.32 0.16; Si(s) -1.43 -2.89 0.11; Ni(s) 2.27 1.35 0.13"}}, "doubts": ["Some of these results are doubtful; see the notes after them."], "notes_on_the_results": {"doubts": ["Ni(cyclo[CCHCHCHCH])(CH2CHCH2)* has a ring that lies on the slab, and holds its Ni by only one carbon, so it's well on the way to splitting."]}, "run_times": ["a search for a fragment's poses with the learned potential PET-MAD (99 atoms): 1,119 s on 16 vCPUs (AMD EPYC).", "a search for a step's saddles with the learned potential PET-MAD, 2 runs (99 atoms): 1,867 to 2,030 s each on 16 vCPUs (AMD EPYC, Intel Xeon).", "rev-vdW-DF2 search for a saddle and its ends in our DFT code, with the learned potential PET-MAD choosing the steps, 3 runs (99 atoms): 717 to 3,644 s each on 16 vCPUs (AMD EPYC, Intel Xeon).", "rev-vdW-DF2 relaxation of a slab in our DFT code (80 atoms): 40 s on 16 vCPUs (Intel Xeon).", "rev-vdW-DF2 single point on a slab in our DFT code, with a search for lower electronic states, 3 runs (80 to 99 atoms): 38 to 862 s each on 16 vCPUs (Intel Xeon).", "r²SCAN+rVV10 single point on a slab in our DFT code, with a search for lower electronic states, 2 runs (80 to 99 atoms): 188 to 477 s each on 16 vCPUs (AMD EPYC, Intel Xeon).", "optB88-vdW single point on a slab in our DFT code, with a search for lower electronic states, 2 runs (80 to 99 atoms): 35 to 105 s each on 16 vCPUs (AMD EPYC, Intel Xeon).", "RPBE single point on a slab in our DFT code, with a search for lower electronic states, 2 runs (80 to 99 atoms): 28 to 81 s each on 16 vCPUs (AMD EPYC, Intel Xeon).", "searches for saddles and their ends with a learned potential, and not DFT (99 atoms): 20 s on one shared H100.", "rev-vdW-DF2 force constants of an adsorbate by finite differences in our DFT code, 4 runs (99 atoms): 555 to 929 s each on 16 vCPUs (AMD EPYC, Intel Xeon)."]}